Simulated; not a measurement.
{"formula": "Nb7Zn6", "space_group": "R-3m", "property": "electric field gradients and quadrupole couplings", "method": {"name": "r²SCAN", "program": "dft", "known_error": "In our tests on 74 crystals, 83 quadrupole couplings of various elements lay typically 10% from the measured ones, and within 25% four times in five, though small ones can be far off."}, "notes": ["The gradients are for atoms at rest. Vzz is the tensor's principal value of largest size. A coupling is the size of eQVzz/h, for the isotope's tabulated quadrupole moment Q (Stone, IAEA, INDC(NDS)-0833, 2021). A site's number counts its element's sites in the structure's order."], "caution": "Some of these results are doubtful; see the notes after them.", "values": {"sites": {"Nb1": {"Vzz_1e21_V_per_m2": 1.85, "asymmetry": 0.0, "Vzz_axis": "along c", "isotope": "93Nb", "quadrupole_coupling_size_MHz": 14.3, "highest_NQR_line_MHz": 2.39}, "Nb2": {"Vzz_1e21_V_per_m2": 3.34, "asymmetry": 0.0, "Vzz_axis": "along c", "isotope": "93Nb", "quadrupole_coupling_size_MHz": 25.9, "highest_NQR_line_MHz": 4.31}, "Nb3": {"Vzz_1e21_V_per_m2": 6.71, "asymmetry": 0.0, "Vzz_axis": "along c (towards a neighbouring Nb)", "isotope": "93Nb", "quadrupole_coupling_size_MHz": 51.9, "highest_NQR_line_MHz": 8.65}, "Nb4": {"Vzz_1e21_V_per_m2": 10.5, "asymmetry": 0.0, "Vzz_axis": "along c (towards a neighbouring Nb)", "isotope": "93Nb", "quadrupole_coupling_size_MHz": 80.9, "highest_NQR_line_MHz": 13.5}, "Zn": {"Vzz_1e21_V_per_m2": -3.15, "asymmetry": 0.41, "isotope": "67Zn", "quadrupole_coupling_size_MHz": 9.28, "highest_NQR_line_MHz": 2.7}}}, "structure": {"cell": {"a": 5.075, "c": 27.883}, "sites": [["Nb", "3a", 0, 0, 0], ["Nb", "6c", 0, 0, 0.1675], ["Nb", "6c", 0, 0, 0.3487], ["Nb", "6c", 0, 0, 0.4562], ["Zn", "18h", 0.1638, 0.8362, 0.7456]], "relaxed_in": "r²SCAN", "starting_structure": "a calculated one from the Open Quantum Materials Database"}, "ground_state": {"method": "r²SCAN", "program": "dft", "energy_above_hull_meV_per_atom": 45, "magnetic_order": "none"}, "notes_on_the_results": {"notes": ["By Löwdin's projections, Nb2's d orbitals hold 4.53 electrons, and dxy + dx²−y² − (dxz + dyz)/2 − dz² is −0.15, with z along the axis of Vzz; Nb3's d orbitals hold 4.51 electrons, and dxy + dx²−y² − (dxz + dyz)/2 − dz² is +0.09, with z along the axis of Vzz; Nb4's d orbitals hold 4.69 electrons, and dxy + dx²−y² − (dxz + dyz)/2 − dz² is −0.17, with z along the axis of Vzz. These counts move charge from anions to cations, so they compare only between sites with like neighbours, and to about 0.03 electron. A positive imbalance makes Vzz more positive, but uneven p orbitals, which aren't counted, often outweigh it.", "At Zn, a coarser mesh of k-points may change the gradient by up to a quarter, or by 0.04 × 10²¹ V/m² where it is small."]}, "run_times": {"this_property": ["r²SCAN single point with electric field gradients (13 atoms, 1,323 k-points): 14 s on 16 vCPUs (AMD EPYC).", "r²SCAN single point with electric field gradients (13 atoms, 500 k-points): 26 s on 4 vCPUs (AMD EPYC).", "r²SCAN single point (13 atoms, 500 k-points): 32 s on 4 vCPUs (AMD EPYC).", "Together these used 7.6 vCPU-minutes."]}}